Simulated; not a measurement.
{"formula": "Mo2NCl7", "space_group": "P-1", "property": "magnetic ground state among collinear orders", "method": {"name": "r²SCAN+U+rVV10 (U = 2.7 eV on Mo)", "program": "dft", "known_error": "On oxides and halides with a U in our tests, it told rightly whether a magnet has a net moment or is an antiferromagnet in 158 of 184, missed measured ordered moments by 0.3 μB on average, and gave an order to 10 of 11 that really have none. Its competing phases and elements may have used any of our builds. Put on one zero, their energies agreed within 0.13 meV per atom in nine of ten, but about one magnetic run in fifty ended in another state."}, "notes": ["The moments are spins alone, and a site's is that within a sphere whose radius is about 0.4 of its atom's shortest bond. That holds only a third to three quarters of a 4d or 5d ion's spin.", "A label such as Mo1 counts that element's sites, in the structure's order."], "caution": "Some of these results are doubtful; see the notes after them.", "structure": {"cell": {"a": 9.055, "b": 10.03, "c": 12.803, "alpha": 101.59, "beta": 110.77, "gamma": 99.58}, "sites": [["Mo", "2i", 0.0287, 0.4249, 0.2313], ["Mo", "2i", 0.1318, 0.9265, 0.8323], ["Mo", "2i", 0.3562, 0.0702, 0.6745], ["Mo", "2i", 0.4494, 0.5687, 0.2699], ["N", "2i", 0.2535, 0.0044, 0.7502], ["N", "2i", 0.2514, 0.5027, 0.2506], ["Cl", "2i", 0.0331, 0.9247, 0.1924], ["Cl", "2i", 0.0213, 0.2232, 0.0811], ["Cl", "2i", 0.0567, 0.5736, 0.4001], ["Cl", "2i", 0.0844, 0.4589, 0.8981], ["Cl", "2i", 0.0958, 0.2493, 0.347], ["Cl", "2i", 0.1758, 0.956, 0.4907], ["Cl", "2i", 0.2528, 0.7251, 0.8103], ["Cl", "2i", 0.2481, 0.2748, 0.6845], ["Cl", "2i", 0.327, 1.0434, 1.0118], ["Cl", "2i", 0.4047, 0.7493, 0.1562], ["Cl", "2i", 0.422, 0.5461, 0.6055], ["Cl", "2i", 0.4487, 0.4335, 0.1047], ["Cl", "2i", 0.4641, 0.0652, 0.3106], ["Cl", "2i", 0.4823, 0.7729, 0.4213]], "relaxed_in": "r²SCAN+U+rVV10 (U = 2.7 eV on Mo)", "starting_structure": "a measured one from the Crystallography Open Database"}, "values": {"magnetic_order": "ferromagnetic", "kind_of_order_is_decided_in_this_method": true, "net_moment_μB_per_formula_unit": 2.0, "magnetisation_T": 0.091, "site_moments_μB": {"Mo1": 0.94, "Mo2": 0.95, "Mo3": 0.32, "Mo4": 0.33, "N1": -0.34, "N2": -0.34}, "list_of_orders": [{"order": "spins opposed in all of the Mo1–Mo2 pairs at 3.36 Å, none of the Mo2–Mo2 pairs at 5.67 Å and none of the Mo1–Mo1 pairs at 6.28 Å", "energy_meV_per_magnetic_atom": -0.5}, {"order": "parallel spins", "energy_meV_per_magnetic_atom": 0}, {"order": "spins opposed in none of the Mo1–Mo2 pairs at 3.36 Å, all of the Mo2–Mo2 pairs at 5.67 Å and none of the Mo1–Mo1 pairs at 6.28 Å", "energy_meV_per_magnetic_atom": 1.0}]}, "ground_state": {"method": "r²SCAN+U+rVV10", "program": "dft", "energy_above_hull_meV_per_atom": 229}, "notes_on_the_results": {"notes": ["By their coarse meshes of k-points, the list's energies can be several meV off.", "The crystal's relaxation moved far from the starting structure.", "The pairs that N bridges at over 140° are Mo–N–Mo at 3.66 Å (178 to 179°).", "This is the lowest state found from 42 collinear starts. The list's distances and energies, per magnetic atom, are from rougher runs with fewer k-points, on one structure close to the final one. With the two compared states relaxed and with the full k-points, the best other state (spins opposed in all of the Mo1–Mo2 pairs at 3.36 Å, none of Mo2–Mo2 at 5.67 Å and all of Mo1–Mo1 at 6.28 Å) lies 0.5 meV per magnetic atom higher. The list leaves out further states, from +1.1 up. The atoms that count as magnetic here are half of the Mo.", "The electrons with a U may settle in several states, and this is the lowest that a search found in this cell. A run that starts from free atoms' orbitals, with high parallel spins, ends instead in another insulating state. That lies 27 meV per atom above the lowest state that a search of the orbitals finds, with both on a starting guess that a learned potential had relaxed and DFT hadn't.", "A U works against bonds between atoms of Mo or W, and favours moments in their place. In our tests the U stretched the Mo–Mo pairs of four halides 0.6 to 0.7 Å beyond their measured lengths, which r²SCAN alone missed by 0.2 to 0.3. It stretched two other crystals' by 0.2, and left several as they were. In this crystal, atoms of Mo or W have moments, and their polyhedra share edges or faces. Not all such neighbours really bond. But if these do, their moments, their couplings and the gap may be false, and a form with shorter bonds may be more stable.", "The gap in r²SCAN+U+rVV10 may be too narrow, but a U on Mo or W can also open a gap in a crystal that is really a metal."]}}